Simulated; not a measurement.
{"formula": "(NO2)ClO4", "space_group": "C2/c", "property": "Bader charges", "method": {"name": "r²SCAN+rVV10, with Bader's analysis of the density", "program": "our DFT code", "known_error": "In our tests on over 100 crystals, our DFT code's and VASP's mean charges of an element differed by 0.01 e in the median, and by about 0.3 e at most, in perchlorates, where our DFT code's match a calculation with all the electrons."}, "notes": ["Sites are numbered by element in the order of the structure's list, and are given only where an element's atoms differ by 0.05 e or more.", "A Bader charge is not an oxidation state: in a salt it's usually smaller, and in an alloy it also counts how the atoms share the space.", "Our own script averages the atoms' charges, and gives any maximum of the density on a bond between two like atoms of a non-metal or metalloid to those atoms.", "The remaining notes are on the crystal's structure and ground state.", "In a crystal of molecules, the gap in r²SCAN+rVV10 was typically 35 to 45% narrower than by G₀W₀ in our tests."], "values": {"mean_charges_e": {"N": 1.04, "Cl": 3.35, "O": -0.73}, "charges_of_unlike_sites_e": {"O1": -1.06, "O2": -1.05, "O3": -0.08}, "mean_basin_volumes_Å3": {"N": 6.3, "Cl": 5.4, "O": 14.9}}, "structure": {"cell": {"a": 8.924, "b": 6.95, "c": 7.124, "beta": 113.81}, "sites": [["N", "4e", 0, 0.1666, 0.25], ["Cl", "4e", 0, 0.6801, 0.25], ["O", "8f", 0.0539, 0.1956, 0.6249], ["O", "8f", 0.134, 0.439, 0.8803], ["O", "8f", 0.1355, 0.1664, 0.2972]], "relaxed_in": "r²SCAN+rVV10", "starting_structure": "a calculated one from the Materials Project"}, "ground_state": {"method": "r²SCAN+rVV10", "program": "our DFT code", "energy_above_hull_meV_per_atom": 123, "magnetic_order": "none"}, "run_times": {"this_property": ["Our DFT code, r²SCAN+rVV10 single point with Bader charges (16 atoms, 216 k-points): 10 s on 16 vCPUs (AMD EPYC)."]}}